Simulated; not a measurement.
{"formula": "CrMnBeAl", "space_group": "F-43m", "property": "band gap", "method": {"name": "HSE06, without phonons or spin–orbit coupling", "program": "dft", "known_error": "In our tests HSE06 and r²SCAN disagreed on which magnets are half-metals, as on Co₂MnSi and Co₂FeSi, and we have no test of one spin's gap against measurement."}, "notes": ["HSE06 exaggerates a metal's splitting of the spins, and can make a half-metal of one that really has no such gap, or no moments.", "The remaining notes are on the crystal's structure and ground state.", "r²SCAN puts the magnetic metals Cr, Fe and Co too low in energy beside many of their compounds, so one that has been made can seem unstable, most of all where that element is among its competing phases.", "r²SCAN can give a metal moments that are too large, or that the real one lacks, and can choose the wrong order."], "structure": {"cell": {"a": 5.767}, "sites": [["Cr", "4a", 0, 0, 0], ["Mn", "4c", 0.25, 0.25, 0.25], ["Be", "4d", 0.75, 0.75, 0.75], ["Al", "4b", 0.5, 0.5, 0.5]], "relaxed_in": "r²SCAN", "starting_structure": "a calculated one from the Open Quantum Materials Database"}, "values": {"band_gap_eV": 0.0, "gap_of_one_spin_eV": 0.77}, "ground_state": {"method": "r²SCAN", "program": "dft", "energy_above_hull_meV_per_atom": 120, "band_gap_eV": 0.0, "magnetic_order": "ferrimagnetic"}, "notes_on_the_results": {"notes": ["It is a half-metal in HSE06: the spin of the positive moments has a gap of 0.77 eV, with the Fermi level about 0.3 eV above the gap's lower edge.", "In r²SCAN it is a half-metal too."]}, "run_times": {"this_property": ["HSE06 single point with band energies (4 atoms, 7×7×7 k-mesh, bands at 4 k-points, spin-polarised): 12 s on 16 vCPUs (AMD EPYC).", "HSE06 single point (4 atoms, 7×7×7 k-mesh, spin-polarised): 16 s on 16 vCPUs (Intel Xeon).", "Together these used 7.5 vCPU-minutes."]}}